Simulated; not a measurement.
{"formula": "Ag2HgGeSe2S2", "space_group": "Fmm2", "property": "band gap", "method": {"name": "HSE06, without phonons or spin–orbit coupling, but for the values that name the coupling", "program": "dft", "known_error": "In our tests on 80 compounds of Cu or Ag, HSE06 missed the measured gap by 0.35 eV on average, and was usually too narrow."}, "notes": ["The change that spin–orbit coupling makes to the gap is from HSE06 made self-consistent with it.", "The remaining notes are on the crystal's structure and ground state.", "The ground state's two gaps alone don't show whether spin–orbit coupling has inverted the bands."], "structure": {"cell": {"a": 8.002, "b": 8.258, "c": 11.813}, "sites": [["Ag", "8b", 0.25, 0.25, 0], ["Hg", "4a", 0, 0, 0.2386], ["Ge", "4a", 0, 0, 0.731], ["Se", "8c", 0, 0.2259, 0.855], ["S", "8d", 0.2242, 0, 0.6176]], "relaxed_in": "r²SCAN+rVV10", "starting_structure": "a calculated one from the Open Quantum Materials Database"}, "values": {"band_gap_eV": 0.82, "gap_type": "direct", "valence_top_at": "Γ", "conduction_bottom_at": "Γ", "least_direct_gap_eV": 0.82, "band_gap_with_spin_orbit_eV": 0.79, "least_direct_gap_with_spin_orbit_eV": 0.79}, "ground_state": {"method": "r²SCAN+rVV10", "program": "dft", "energy_above_hull_meV_per_atom": 26, "band_gap_eV": 0.21, "band_gap_with_spin_orbit_eV": 0.19, "magnetic_order": "none"}, "run_times": {"this_property": ["HSE06 single point with band energies, 2 runs (8 atoms, 75 k-points): 83 s (bands at 4 k-points) and 87 s (bands at 1 k-point) on 16 vCPUs (Intel Xeon).", "HSE06 single point (8 atoms, 75 k-points): 58 s on 16 vCPUs (AMD EPYC).", "HSE06+SOC single point with band energies, 2 runs (8 atoms, 75 k-points): 3.1 min (bands at 1 k-point) and 6.4 min (bands at 4 k-points) on 32 vCPUs.", "Together these used 6.1 vCPU-hours."]}}